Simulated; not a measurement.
{"formula": "BiSbTeSe2", "space_group": "R3m", "property": "spin–orbit splittings at the band edges", "method": {"name": "r²SCAN with spin–orbit coupling", "program": "dft", "known_error": "In our tests on 11 semiconductors with no atom heavier than tellurium, r²SCAN's split-off energies were typically 5% under the measured ones (in Carrier and Wei, arXiv:cond-mat/0403409), while its gaps are usually too narrow, and its spin splittings have had only one test against measurement (Sakano et al., arXiv:1205.3005)."}, "notes": ["The bands, and so the gap, were made self-consistent with spin–orbit coupling, with no atom moved.", "The remaining notes are on the crystal's structure and ground state.", "Without spin–orbit coupling, the gap in r²SCAN+rVV10 of a compound of Pb, Bi or Po can be far wider than the real one, as it is in PbTe and Bi₂Te₃.", "With spin–orbit coupling a gap in r²SCAN+rVV10 is usually too narrow, so it needn't be nearer the real one than the gap without."], "values": {"r²SCAN_gap_without_the_coupling_eV": 0.6, "r²SCAN_gap_with_the_coupling_eV": 0.0}, "measured": ["Measured on BiSbTeSe2 (phase not stated): band gap 0.3 eV (single crystal, approximate, bulk gap of topological insulator).", "Measured on BiSbTeSe2 (alloy, R-3m): band gap 0.26 eV (5 K, onset of infrared transmittance).", "Measured on BiSbTeSe2 (alloy, R-3m): band gap 0.16 eV (300 K, onset of infrared transmittance)."], "structure": {"cell": {"a": 4.174, "c": 29.811}, "sites": [["Bi", "3a", 0, 0, 0], ["Sb", "3a", 0, 0, 0.2084], ["Te", "3a", 0, 0, 0.817], ["Se", "3a", 0, 0, 0.3854], ["Se", "3a", 0, 0, 0.6035]], "relaxed_in": "r²SCAN+rVV10", "starting_structure": "a calculated one, made by putting other elements into a structure from the Materials Project or the Crystallography Open Database and relaxing it with the learned potential PET-OMat"}, "ground_state": {"method": "r²SCAN+rVV10", "program": "dft", "energy_above_hull_meV_per_atom": 0, "magnetic_order": "none"}, "notes_on_the_results": {"notes": ["With the coupling any gap is under 0.05 eV in this functional, so there are no band edges to tell of.", "HSE06 with the coupling keeps a gap, of 0.08 eV."]}, "run_times": {"this_property": ["r²SCAN single point, 2 runs (5 atoms): 7 s (100 k-points) and 10 s (338 k-points) on 4 vCPUs (AMD EPYC).", "r²SCAN single point with band energies, 2 runs (5 atoms, 200 k-points): 7 s (bands at 3 k-points) and 13 s (bands at 88 k-points) on 4 vCPUs (AMD EPYC).", "r²SCAN+SOC single point with band energies (5 atoms, 100 k-points, with a search for the band edges over many further k-points): 30 s on 16 vCPUs (AMD EPYC).", "Together these used 10 vCPU-minutes."]}}